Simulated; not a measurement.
{"formula": "YBi2ScO6", "space_group": "R3", "property": "surface energy and band edges", "of": {"face": "(0 1 -1 2)", "terminations": ["YScO2, with 2 O at 0.71 Å beneath it as cut", "O, with O at 0.13 Å and 2 Bi at 0.44 Å beneath it as cut"]}, "method": {"name": "r²SCAN on a slab", "program": "dft"}, "notes": ["The cut breaks 5.7 Bi–O (2.55 to 2.63 Å), 2.8 Sc–O (2.08 Å) and 2.8 Y–O (2.19 Å) bonds per nm², for the two new faces together.", "The slab's two sides differ, so its energy and stress are their means, and any pair of numbers is in the order of the terminations.", "The slab is bare and stoichiometric. A learned potential (PET-OMat) chose its cut.", "The values leave out spin–orbit coupling.", "The remaining notes are on the crystal's structure and ground state.", "With spin–orbit coupling a gap in r²SCAN is usually too narrow, so it needn't be nearer the real one than the gap without."], "caution": "Some of these results are doubtful; see the notes after them.", "values": {"mean_surface_energy_J_per_m2": null, "ionisation_energy_eV": null, "electron_affinity_eV": null}, "structure": {"cell": {"a": 5.905, "c": 14.752}, "sites": [["Y", "3a", 0, 0, 0], ["Bi", "3a", 0, 0, 0.2152], ["Bi", "3a", 0, 0, 0.7145], ["Sc", "3a", 0, 0, 0.5038], ["O", "9b", 0.0225, 0.4264, 0.7781], ["O", "9b", 0.0486, 0.7603, 0.6078]], "relaxed_in": "r²SCAN", "starting_structure": "a calculated one from the Alexandria database", "slab": {"atoms": 50, "thickness_A": 21.0, "surface_cell": {"a": 5.9, "b": 5.98, "gamma": 90.0}}}, "ground_state": {"method": "r²SCAN", "program": "dft", "energy_above_hull_meV_per_atom": 65, "magnetic_order": "none"}, "notes_on_the_results": {"notes": ["As cut, the slab has an electric field inside, from a polar cut or from charge that passes between its sides, and it wasn't relaxed. Another termination of this face needn't have one. Such a field tilts a slab's levels, and makes its energy depend on its thickness. So its figures are unreliable, and none is given as a value.", "The remaining notes are on the crystal's structure and ground state.", "Without spin–orbit coupling, a wide gap in r²SCAN of an oxide of Bi is typically within about 10% of the measured edge of absorption."], "on_the_method": {"known_error": "None applies, since it gives no value."}}, "run_times": {"this_property": ["The learned potential PET-OMat, first guess at the structure, which DFT may not use (10 atoms): 11 s on 4 vCPUs (Intel Xeon).", "The learned potential PET-OMat, screening and relaxations of candidate slabs, 6 runs (at most 128 atoms): from 82 s (1 face) to 8.0 min (14 faces) on 16 vCPUs, summing to 21 min.", "r²SCAN single point, 26 runs: from 9 s (20 atoms, 54 k-points) to 6.4 min (120 atoms, 35 k-points, cell with vacuum) on 16 vCPUs (AMD EPYC), summing to 37 min.", "r²SCAN single point, 6 runs (10 atoms): from 8 s (80 k-points) to 15 s (108 k-points) on 4 vCPUs (AMD EPYC), summing to 61 s.", "r²SCAN relaxation in a fixed cell, 2 runs (6 k-points, cell with vacuum): 30 s (40 atoms, 9 steps) and 39 s (60 atoms, 7 steps) on 16 vCPUs (AMD EPYC).", "r²SCAN single point with band energies (60 atoms, 12 k-points, bands at 29 k-points, cell with vacuum): 85 s on 16 vCPUs (AMD EPYC).", "r²SCAN single point with band energies, 2 runs (10 atoms, bands at 1 k-point): 4 s (50 k-points) and 4 s (4×4×4 k-mesh) on 4 vCPUs (AMD EPYC).", "HSE06 single point with band energies (10 atoms, 50 k-points, bands at 2 k-points): 20 s on 16 vCPUs (AMD EPYC).", "HSE06 single point (40 atoms, 6 k-points, cell with vacuum): 2.5 min on 16 vCPUs (AMD EPYC).", "Together these used 17 vCPU-hours.", "These runs were for 8 cuts of its faces together."]}}